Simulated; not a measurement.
{"formula": "MnRh2Al8", "space_group": "Immm", "property": "electric field gradients and quadrupole couplings", "method": {"name": "r²SCAN", "program": "dft", "known_error": "In our tests on 74 crystals, none a known magnet or with a U, 83 quadrupole couplings lay typically 10% from the measured ones, but small ones can be far off, and in four salts with nearly degenerate d orbitals Fe's Mössbauer splittings were mostly 1.6 to 3 times too large."}, "notes": ["The gradients are for atoms at rest. Vzz is the tensor's principal value of largest size. A coupling is the size of eQVzz/h, for the isotope's tabulated quadrupole moment Q (Stone, IAEA, INDC(NDS)-0833, 2021). A site's number counts its element's sites in the structure's order.", "The remaining notes are on the crystal's structure and ground state.", "r²SCAN can give a metal moments that are too large, or that the real one lacks, and can choose the wrong order."], "caution": "Some of these results are doubtful; see the notes after them.", "structure": {"cell": {"a": 3.956, "b": 7.33, "c": 11.187}, "sites": [["Mn", "2a", 0, 0, 0], ["Rh", "4i", 0, 0, 0.3031], ["Al", "4h", 0, 0.1907, 0.5], ["Al", "4j", 0.5, 0, 0.148], ["Al", "8l", 0, 0.2755, 0.1586]], "relaxed_in": "r²SCAN", "starting_structure": "a calculated one from the Alexandria database"}, "values": {"sites": {"Mn": {"Vzz_1e21_V_per_m2": 1.81, "asymmetry": 0.15, "isotope": "55Mn", "quadrupole_coupling_size_MHz": 14.4, "highest_NQR_line_MHz": 4.3}, "Rh": {"Vzz_1e21_V_per_m2": -5.18, "asymmetry": 0.58}, "Al1": {"Vzz_1e21_V_per_m2": -2.19, "asymmetry": 0.13, "Vzz_axis": "along c", "isotope": "27Al", "quadrupole_coupling_size_MHz": 7.77, "highest_NQR_line_MHz": 2.32}, "Al2": {"Vzz_1e21_V_per_m2": 3.55, "asymmetry": 0.4, "Vzz_axis": "along b", "isotope": "27Al", "quadrupole_coupling_size_MHz": 12.6, "highest_NQR_line_MHz": 3.67}, "Al3": {"Vzz_1e21_V_per_m2": 1.25, "asymmetry": 0.5, "Vzz_axis": "at 43° to its shortest bond (to Rh)", "isotope": "27Al", "quadrupole_coupling_size_MHz": 4.42, "highest_NQR_line_MHz": 1.27}}}, "ground_state": {"method": "r²SCAN", "program": "dft", "energy_above_hull_meV_per_atom": 25, "magnetic_order": "antiferromagnetic"}, "notes_on_the_results": {"notes": ["By Löwdin's projections, Al1's p orbital along the axis of Vzz holds 0.80 electrons, and the two across it 0.72 each on average; Al2's p orbital along the axis of Vzz holds 0.56 electrons, and the two across it 0.78 each on average; Al3's p orbital along the axis of Vzz holds 0.69 electrons, and the two across it 0.77 each on average. These counts move charge from anions to cations, so they compare only between sites with like neighbours, and to about 0.03 electron. In our tests such counts followed large changes of a gradient, but not always those of about 10%.", "At Mn and Rh, a coarser mesh of k-points may change the gradient by up to a quarter, or by 0.04 × 10²¹ V/m² where it is small.", "The gradients are those of the magnetic state, whose order, uneven filling of the orbitals or slight distortion can give a site a gradient or an asymmetry that the structure's symmetry forbids. Where it makes a site's atoms differ, the largest is given. Vzz runs from +1.21 to +1.25 at Al3. An NQR line leaves out the hyperfine field of that order, which would split it."]}, "run_times": {"this_property": ["r²SCAN single point with electric field gradients, 2 runs (22 atoms, spin-polarised): 37 s (320 k-points) and 72 s (576 k-points) on 16 vCPUs (AMD EPYC).", "r²SCAN single point (22 atoms, 320 k-points, spin-polarised): 43 s on 16 vCPUs (AMD EPYC).", "Together these used 41 vCPU-minutes."]}}